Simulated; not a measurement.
{"formula": "ZnPdF6", "space_group": "R-3", "property": "point defect", "of": {"defect": "F vacancy"}, "method": {"name": "DD-RSH-CAM supercell at one k-point, with the atoms held where r²SCAN left them after a search in PBEsol, and corrected for its size", "program": "VASP 6.6.1, with our DFT code for the band gap and the permittivities, and pydefect 0.10.1 for the correction", "known_error": "Seven anion vacancies' levels were 0.2 eV from measured ones on average."}, "notes": ["Charges from +1 to −1 were calculated, in a supercell of 64 atoms whose images lie 9.9 Å apart. There, at one mean-value k-point, away from Γ, VASP relaxed six defect structures with PBEsol, and then, with r²SCAN, the best at each charge that the defect held. A relaxation stops, often at its first step in the second functional, once it is predicted to gain under 4 meV more in the first or 8 meV in the second, and that gain is counted. One that runs out of steps may have up to 50 meV left. The size correction (after Kumagai and Oba) uses a static permittivity of 6.0 to 7.0 by axis.", "VASP then ran DD-RSH-CAM on three of the defect's structures and on the perfect cell, with the atoms held. Those are the states that were stable in r²SCAN or might become so, and the hybrid hasn't tested any other charge. The valence-band top is the perfect cell's highest level, moved by r²SCAN's step from its k-point to the true top, and the gap of 6.7 eV is DD-RSH-CAM's by our DFT code. DD-RSH-CAM's share of exact exchange falls from 100% at short range to 28% at long range, which is the inverse of the crystal's electronic permittivity, and is half way between at 0.4 Å. Where a band edge is made of d levels whose shell isn't full, DD-RSH-CAM's gap can be far too wide: by 1 to 3 eV in the monoxides from MnO to NiO (Liu et al., 2020, J. Phys.: Condens. Matter 32, 015502). In our tests it is 0.7 eV too wide in TiO₂, whose shell is empty, and in LiCoO₂, whose cobalt has no moment, it is 6.5 eV where HSE06 gives 4.2.", "The remaining notes are on the crystal's structure and ground state.", "In our tests on compounds of Rh, Ir, Pd, Pt or Au with oxygen or a halogen, the gap in r²SCAN was typically 30 to 50% narrower than HSE06's, which may itself be too wide."], "caution": "Some of these results are doubtful; see the notes after them.", "structure": {"cell": {"a": 4.954, "c": 13.646}, "sites": [["Zn", "3a", 0, 0, 0], ["Pd", "3b", 0, 0, 0.5], ["F", "18f", 0.0102, 0.3594, 0.2485]], "relaxed_in": "r²SCAN", "starting_structure": "a measured one from the Crystallography Open Database"}, "values": {"host_band_gap_eV": 6.72, "stable_charges": [1, 0, -1], "transition_levels": [{"charges": "+1/0", "above_valence_band_eV": 2.66, "below_conduction_band_eV": 4.06}, {"charges": "0/-1", "above_valence_band_eV": 6.66, "below_conduction_band_eV": 0.05}]}, "ground_state": {"method": "r²SCAN", "program": "our DFT code", "energy_above_hull_meV_per_atom": 0, "magnetic_order": "none"}, "notes_on_the_results": {"notes": ["As the Fermi level rises through the gap, the defect's charge goes from +1 to 0, then −1. (+1/0) lies 2.66 eV above the valence-band top and 4.06 eV below the conduction-band bottom. (0/−1) lies 6.66 eV above the valence-band top and 0.05 eV below the conduction-band bottom.", "Counting from the valence-band top, the study from r²SCAN's energies, in HSE06's gap of 3.9 eV, has (+1/0) at 1.56 eV; (0/−1) at 3.77 eV. That puts (+1/0) 2.31 eV and (0/−1) 0.10 eV below HSE06's conduction-band bottom.", "At a charge of +1, its nearest Pd (at first 1.92 Å away) moves about 0.1 Å outwards, and its nearest Zn (at first 2.01 Å away) moves about 0.3 Å outwards. At a charge of 0, with one unpaired electron and 78% of the atoms' spin on one Pd, its nearest Pd (at first 1.92 Å away) moves by under 0.05 Å on average, and its nearest Zn (at first 2.01 Å away) moves about 0.3 Å outwards. At a charge of −1, its nearest Pd (at first 1.92 Å away) moves about 0.15 Å inwards, and its nearest Zn (at first 2.01 Å away) moves about 0.2 Å outwards.", "At a charge of −1, DD-RSH-CAM leaves a force of 2.8 eV/Å, net of any in the perfect cell, on an atom, so that state might gain up to some tenths of an eV by relaxing.", "The level (0/−1) lies so near the conduction-band bottom that the charge −1 may not be stable. In the study in r²SCAN, the last electron at a charge of −1 is bound hardly more deeply, if at all, than one that traps itself in the perfect crystal, which gains 0.69 eV with its self-interaction avoided. So it may belong or pass to the host, and that charge may not be stable."]}, "run_times": {"this_property": ["Our DFT code, r²SCAN DFPT permittivity and Born charges with their ground state (8 atoms, 196 k-points, further k-points of its own for the field's response): 8 s on 16 vCPUs (AMD EPYC).", "Our DFT code, RPA@r²SCAN dielectric matrix at one q-point with its ground state (8 atoms, 9 k-points, 868 empty bands, 150 eV screening cutoff): 11 s on 4 vCPUs (AMD EPYC).", "Our DFT code, DD-RSH-CAM single point (8 atoms, 100 k-points): 21 s on 16 vCPUs (AMD EPYC).", "Our DFT code, DD-RSH-CAM's screened stand-in single point with band energies (8 atoms, 100 k-points, bands at 1 k-point): 26 s on 16 vCPUs (AMD EPYC).", "Our DFT code, r²SCAN single point (8 atoms, 100 k-points): 5 s on 4 vCPUs (AMD EPYC).", "Our DFT code, HSE06 single point with band energies (8 atoms, 100 k-points, bands at 1 k-point): 22 s on 16 vCPUs (AMD EPYC).", "Our DFT code, r²SCAN single point with band energies (8 atoms, 6×6×6 k-mesh, bands at 4 k-points): 6 s on 4 vCPUs (AMD EPYC).", "Our DFT code, r²SCAN DFPT Γ-point phonons, permittivity and Born charges with their ground state (8 atoms, 196 k-points, further k-points of its own for the field's response): 17 s on 16 vCPUs (AMD EPYC).", "pydefect, finite-size charge corrections, 8 runs: 2 s each on 4 vCPUs (AMD EPYC), summing to 16 s.", "Its runs, timed or not, include those on the perfect crystal, and the semilocal search for the defect's structures."]}}